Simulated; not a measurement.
{"formula": "ZnFeSnF6", "space_group": "C2", "property": "electric field gradients and quadrupole couplings", "method": {"name": "r²SCAN+U (U = 2.5 eV on Fe)", "program": "dft", "known_error": "In our tests on 74 crystals, none a known magnet or with a U, 83 quadrupole couplings lay typically 10% from the measured ones, but small ones can be far off, and in four salts with nearly degenerate d orbitals Fe's Mössbauer splittings were mostly 1.6 to 3 times too large."}, "notes": ["The gradients are for atoms at rest. Vzz is the tensor's principal value of largest size. A coupling is the size of eQVzz/h, for the isotope's tabulated quadrupole moment Q (Stone, IAEA, INDC(NDS)-0833, 2021). A site's number counts its element's sites in the structure's order.", "Spin–orbit coupling is left out, which can move the gradients at and beside Sn. In our tests it moved some heavy elements' by next to nothing, and Bi's in Bi₂Se₃ by over half.", "The gradients are those of the magnetic state, whose order, uneven filling of the orbitals or slight distortion can give a site a gradient or an asymmetry that the structure's symmetry forbids. Where it makes a site's atoms differ, the largest is given. An NQR line leaves out the hyperfine field of that order, which would split it.", "The remaining notes are on the crystal's structure and ground state.", "In our tests on five chlorides and bromides, the gap in r²SCAN with a U was up to 1.5 eV too narrow. We have tested no fluoride, whose gap may be several eV too narrow.", "r²SCAN+U can choose the wrong magnetic order, or give one to a crystal that really has none."], "caution": "Some of these results are doubtful; see the notes after them.", "values": {"sites": {"Zn": {"Vzz_1e21_V_per_m2": 2.92, "asymmetry": 0.28, "Vzz_axis": "at 81° to its shortest bond (to F)", "isotope": "67Zn", "quadrupole_coupling_size_MHz": 8.62, "highest_NQR_line_MHz": 2.55}, "Fe": {"Vzz_1e21_V_per_m2": 15.9, "asymmetry": 0.1}, "Sn": {"Vzz_1e21_V_per_m2": 2.11, "asymmetry": 0.9}, "F1": {"Vzz_1e21_V_per_m2": -5.83, "asymmetry": 0.25}, "F2": {"Vzz_1e21_V_per_m2": -6.71, "asymmetry": 0.77}, "F3": {"Vzz_1e21_V_per_m2": -5.94, "asymmetry": 0.48}}}, "structure": {"cell": {"a": 5.347, "b": 9.553, "c": 5.071, "beta": 90.33}, "sites": [["Zn", "2a", 0, 0, 0], ["Fe", "2a", 0, 0.6714, 0], ["Sn", "2b", 0, 0.3464, 0.5], ["F", "4c", 0.1396, 0.8428, 0.7823], ["F", "4c", 0.1766, 0.5092, 0.7669], ["F", "4c", 0.1854, 0.1474, 0.7973]], "relaxed_in": "r²SCAN+U (U = 2.5 eV on Fe)", "starting_structure": "a calculated one from the Alexandria database"}, "ground_state": {"method": "r²SCAN+U", "program": "dft", "energy_above_hull_meV_per_atom": 59, "magnetic_order": "ferromagnetic", "kind_of_order_is_decided_in_this_method": false}, "notes_on_the_results": {"notes": ["Where the asymmetry is near 1, Vzz's sign and axis say little.", "The remaining notes are on the crystal's structure and ground state.", "The magnetic order is undecided, since the lowest states are too close to rank with confidence.", "The gap depends on the order: in r²SCAN+U and on the same k-points, another state, with opposed spins and no net moment, has a gap that is 0.09 eV wider.", "The electrons with a U may settle in several states, and this is the lowest that a search found in this cell."]}, "run_times": {"this_property": ["r²SCAN+U single point with electric field gradients (9 atoms, 320 k-points, spin-polarised): 40 s on 16 vCPUs (AMD EPYC)."]}}